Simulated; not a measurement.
{"material": "amorphous SiO₂/largely crystalline HfO₂ with an oxide layer of 75% Nd and 25% Sm", "family": "dipole layers between amorphous silica and largely crystalline hafnia", "design": {"dopant": "Sm", "codopant": "Nd", "share": 75}, "added_cations_1e14_per_cm2": {"Nd": 5.44, "Sm": 1.81}, "method": "Learned potentials made this structure. NEP89 quenched the two films, and PET-MAD relaxed them, and then, with every mass set to 25 u, melted the middle of the stack at 5000 K, held it at 3200 K for 4.5 ps, cooled it to 1400 K in 9 ps and then to 100 K, and relaxed it. r²SCAN in our DFT code at 500 eV (PAW, Γ point, dipole correction) then relaxed it for up to 12 steps, towards 0.12 eV/Å. Atoms tagged 0 stayed where the potentials put them, and those tagged 2 moved as one body. The undoped stacks' and crystalline oxides' values were calculated beforehand in our DFT code, with the same PAW files. A threshold shift is the vacuum step of a blank, which is the same stack with a layer of HfO₂, less this stack's. The learned potential is poor for open 4f shells, so it melted La in place of Nd, and only the DFT relaxation tells the two apart. There Nd is trivalent, with its 4f electrons held in the core, so their levels are left out of the gap. The learned potential is poor for open 4f shells, so it melted Y in place of Sm, and only the DFT relaxation tells the two apart. There Sm is trivalent, with its 4f electrons held in the core, so their levels are left out of the gap.", "check_against_measurements": "This method missed its check: for six elements, differences between mean shifts were 0.32 V off, where 0.25 was allowed and predicting no change gives 0.44. That supports a large change's direction, and not its size. The other quantities are unchecked. No measured shift was compared for Nd. No measured shift was compared for Sm.", "limits": "There is no silicon channel, gate metal or fixed charge, and the layer was put at the interface by hand. The potentials have no explicit long-range electrostatics. PET-MAD's energies favour large dipoles more than r²SCAN's do, so it probably exaggerates differences between layers. The slab's free faces can set its gap. The melt's height is fixed by an assumed volume for each oxide, which the added thickness mostly repeats.", "note": "This is one small glass. Its step scatters from glass to glass by 0.6 to 1.2 V, depending on the layer, so only the mean of many is a prediction. A state's shares are as our DFT code divides it among the atoms, and another division would give other shares.", "caution": "Some of these results are doubtful; see the notes after them.", "zero_of_the_shifts": "The blank only adds HfO₂ to HfO₂, which should shift nothing, yet its vacuum step lies 0.26 ± 0.05 V from that of the stack with no layer, for an unknown cause. So the zero of these shifts is unsure by about that much, and those from the blank were mostly more negative than the measured ones.", "threshold_shift_of_all_cells_V": {"mean": -0.48, "standard_error": 0.07, "cells": 128, "mean_from_the_stack_with_no_layer": -0.215}, "r2SCAN": {"vacuum_step_hafnia_less_silica_eV": -0.537, "slab_gap_eV": 4.186, "highest_filled_state_shares": {"O": 0.94, "Si": 0.02, "Hf": 0.02, "Nd": 0.01, "Sm": 0.01}, "lowest_empty_state_shares": {"O": 0.69, "Si": 0.28, "Hf": 0.01, "Nd": 0.02, "Sm": 0.01}, "threshold_shift_V": -1.466, "largest_force_left_eV_per_angstrom": 0.085, "dopants": {"Nd": {"effective_coordination_number": 6.09, "oxygen_bond_angstrom": 2.417, "share_of_its_oxygens_on_Si": 0.48, "share_of_its_oxygens_on_Hf": 0.55}, "Sm": {"effective_coordination_number": 5.94, "oxygen_bond_angstrom": 2.366, "share_of_its_oxygens_on_Si": 0.64, "share_of_its_oxygens_on_Hf": 0.45}}, "Si_O_Si_bridges": 40, "oxygens_on_one_Si": 16, "O_O_bonds": 0}, "structure_from_the_learned_potentials": {"cell_angstrom": [10.5, 10.5, 30.0], "elements": "O O Si O Si Si Si O O O O Si O O O O O O O Si O Si O Si O Si Si O O Si O Si O O O O O Si O O Si O Si Si O O Si O O O O Si Si O O O Si O Si O O O O O O O O Si O Si Si O Hf O O Hf O Hf O O Hf O Hf O O O O O Hf Hf O O Hf O O O O Hf O O Hf O O O O O O O Hf Hf O O O O Hf O Hf O Hf Hf O O Hf Hf Hf O O Hf O O Hf O Hf O O O O Hf O Hf O O O O Nd O O Nd Nd O O O O O O Nd Sm O O Sm O O Nd Nd", "tags": "01110001101101101001010101101101101111000100010111111011000110001001110122111111122221211221121121211211112212212122222112221121222221112211212111111111111111111111", "positions_angstrom": [[1.367, 3.552, 9.178], [10.391, 3.869, 11.191], [6.741, 5.077, 9.742], [2.915, 3.925, 13.887], [2.68, 0.043, 7.383], [1.785, 3.06, 7.681], [7.221, 2.867, 6.066], [5.264, 2.7, 15.276], [8.984, 9.996, 11.071], [1.906, 1.447, 7.615], [6.345, 0.537, 14.317], [5.418, 7.605, 11.44], [5.672, 4.278, 8.77], [1.876, 7.712, 13.181], [4.761, 7.229, 12.9], [3.459, 10.0, 8.729], [9.608, 1.561, 15.433], [0.466, 3.497, 6.756], [2.461, 7.602, 8.708], [0.257, 2.449, 14.826], [6.526, 1.433, 5.665], [0.64, 8.876, 13.455], [8.234, 2.994, 7.419], [7.42, 10.037, 10.708], [9.153, 5.465, 6.689], [3.404, 7.681, 13.811], [7.121, 2.533, 11.664], [6.089, 9.77, 6.899], [6.882, 1.047, 11.039], [5.416, 1.786, 13.947], [8.081, 5.749, 9.007], [0.072, 10.215, 10.746], [0.333, 1.298, 10.364], [5.876, 3.805, 6.279], [0.812, 3.298, 16.108], [0.858, 9.849, 12.114], [6.026, 6.264, 10.687], [0.958, 2.796, 10.576], [10.291, 7.312, 8.002], [7.688, 7.738, 7.477], [4.943, 3.433, 7.59], [5.954, 2.797, 12.757], [8.811, 6.591, 7.81], [9.366, 3.856, 6.536], [3.839, 0.305, 6.235], [4.034, 8.246, 10.817], [5.399, 0.698, 6.632], [2.196, 2.621, 11.631], [8.749, 5.245, 12.958], [9.896, 6.206, 15.255], [1.607, 6.071, 17.093], [9.477, 3.886, 12.52], [8.471, 5.755, 14.547], [5.242, 8.067, 8.689], [8.54, 2.564, 12.452], [0.974, 9.412, 14.943], [3.756, 8.474, 9.26], [8.5, 3.417, 5.147], [6.584, 8.789, 8.067], [3.878, 1.436, 13.441], [1.494, 1.671, 14.068], [1.533, 9.385, 7.086], [3.312, 3.668, 7.38], [7.314, 9.8, 9.116], [7.203, 3.833, 10.693], [0.505, 9.265, 9.479], [5.182, 1.82, 7.822], [6.957, 8.13, 17.764], [7.709, 4.616, 15.411], [2.653, 2.515, 13.191], [1.046, 8.33, 8.265], [9.584, 8.463, 13.506], [8.481, 9.608, 23.319], [4.983, 0.543, 24.846], [5.055, 6.767, 20.813], [10.141, 2.055, 17.503], [1.494, 9.273, 21.086], [3.243, 7.878, 20.754], [3.443, 9.189, 19.242], [5.077, 9.349, 21.173], [10.093, 2.909, 20.745], [10.228, 5.476, 23.037], [1.476, 4.357, 23.323], [3.231, 0.22, 23.034], [3.229, 5.467, 23.028], [5.948, 8.58, 16.616], [10.231, 0.225, 23.026], [8.454, 3.105, 17.705], [1.521, 5.42, 19.081], [6.731, 6.943, 24.419], [1.479, 0.542, 24.847], [4.648, 0.629, 17.581], [4.771, 0.254, 19.556], [1.476, 2.984, 24.797], [10.322, 6.599, 18.872], [1.828, 8.985, 17.418], [4.976, 2.985, 24.801], [4.914, 5.303, 19.236], [3.228, 2.941, 22.841], [3.264, 6.615, 19.086], [6.716, 2.743, 20.717], [8.478, 5.796, 24.853], [10.175, 9.174, 19.13], [4.98, 1.685, 21.0], [0.108, 3.846, 18.933], [1.455, 3.823, 21.188], [10.229, 8.198, 22.84], [6.73, 8.197, 22.836], [6.752, 7.895, 20.757], [10.23, 6.946, 24.425], [4.98, 5.794, 24.842], [1.461, 6.671, 20.795], [10.231, 2.949, 22.839], [4.856, 5.459, 17.13], [3.231, 6.94, 24.416], [3.23, 8.193, 22.832], [10.231, 1.692, 24.421], [6.732, 0.224, 23.029], [6.731, 1.69, 24.424], [3.298, 2.887, 20.76], [8.482, 9.312, 21.205], [8.481, 0.542, 24.847], [1.48, 9.607, 23.318], [3.23, 1.69, 24.425], [10.199, 7.813, 20.662], [3.221, 4.076, 19.138], [8.479, 8.237, 24.792], [1.533, 10.229, 19.065], [4.979, 8.235, 24.79], [8.482, 2.984, 24.794], [4.979, 4.352, 23.322], [6.731, 5.472, 23.031], [8.48, 4.359, 23.324], [1.398, 0.997, 17.465], [4.944, 4.164, 21.173], [8.417, 6.812, 20.666], [1.482, 8.236, 24.791], [4.981, 9.606, 23.318], [2.847, 1.142, 19.865], [8.56, 0.136, 19.605], [1.482, 5.795, 24.848], [8.736, 0.493, 17.608], [6.725, 2.945, 22.843], [6.708, 1.17, 19.314], [6.724, 1.751, 16.964], [6.559, 8.832, 11.504], [6.406, 3.934, 19.084], [7.676, 9.037, 14.638], [8.421, 5.182, 18.53], [3.795, 8.953, 14.699], [0.002, 3.67, 13.77], [8.457, 1.618, 21.015], [8.496, 4.113, 21.036], [8.371, 7.889, 17.04], [6.494, 6.822, 18.682], [5.41, 5.034, 14.956], [0.066, 7.845, 16.967], [3.34, 6.444, 14.883], [10.428, 1.246, 19.55], [1.435, 5.208, 15.093], [7.28, 6.863, 14.352], [6.973, 9.169, 19.058], [3.745, 7.638, 17.025], [2.797, 0.27, 15.79]]}, "structure_after_r2SCAN": {"cell_angstrom": [10.5, 10.5, 30.0], "elements": "O O Si O Si Si Si O O O O Si O O O O O O O Si O Si O Si O Si Si O O Si O Si O O O O O Si O O Si O Si Si O O Si O O O O Si Si O O O Si O Si O O O O O O O O Si O Si Si O Hf O O Hf O Hf O O Hf O Hf O O O O O Hf Hf O O Hf O O O O Hf O O Hf O O O O O O O Hf Hf O O O O Hf O Hf O Hf Hf O O Hf Hf Hf O O Hf O O Hf O Hf O O O O Hf O Hf O O O O Nd O O Nd Nd O O O O O O Nd Sm O O Sm O O Nd Nd", "tags": "01110001101101101001010101101101101111000100010111111011000110001001110122111111122221211221121121211211112212212122222112221121222221112211212111111111111111111111", "positions_angstrom": [[1.367, 3.552, 9.178], [10.55, 3.849, 11.177], [6.764, 5.05, 9.735], [3.288, 3.777, 13.723], [2.68, 0.043, 7.383], [1.785, 3.06, 7.681], [7.221, 2.867, 6.066], [5.373, 2.341, 15.251], [9.024, 9.975, 11.084], [1.906, 1.447, 7.615], [6.649, 0.326, 14.105], [5.481, 7.603, 11.367], [5.672, 4.278, 8.77], [2.06, 7.638, 13.221], [4.923, 7.203, 12.83], [3.459, 10.0, 8.729], [9.997, 1.392, 15.332], [0.466, 3.497, 6.756], [2.461, 7.602, 8.708], [0.644, 2.253, 14.708], [6.526, 1.433, 5.665], [0.838, 8.833, 13.517], [8.234, 2.994, 7.419], [7.465, 10.037, 10.703], [9.153, 5.465, 6.689], [3.619, 7.609, 13.793], [7.259, 2.501, 11.629], [6.089, 9.77, 6.899], [6.908, 1.041, 10.994], [5.688, 1.574, 13.86], [8.081, 5.749, 9.007], [0.117, 10.181, 10.778], [0.426, 1.255, 10.408], [5.876, 3.805, 6.279], [1.229, 3.14, 15.949], [0.899, 9.732, 12.116], [6.049, 6.249, 10.628], [1.082, 2.746, 10.576], [10.291, 7.312, 8.002], [7.688, 7.738, 7.477], [4.943, 3.433, 7.59], [6.218, 2.777, 12.838], [8.811, 6.591, 7.81], [9.366, 3.856, 6.536], [3.839, 0.305, 6.235], [4.07, 8.257, 10.81], [5.399, 0.698, 6.632], [2.405, 2.543, 11.513], [8.908, 5.036, 13.008], [9.899, 5.806, 15.388], [1.94, 5.983, 16.916], [9.655, 3.724, 12.504], [8.519, 5.361, 14.624], [5.242, 8.067, 8.689], [8.731, 2.417, 12.291], [1.317, 9.455, 14.909], [3.756, 8.474, 9.26], [8.5, 3.417, 5.147], [6.584, 8.789, 8.067], [4.212, 1.259, 13.167], [1.899, 1.516, 13.963], [1.533, 9.385, 7.086], [3.312, 3.668, 7.38], [7.314, 9.8, 9.116], [7.253, 3.812, 10.671], [0.505, 9.265, 9.479], [5.182, 1.82, 7.822], [7.26, 8.0, 17.616], [7.726, 4.087, 15.247], [2.991, 2.362, 13.032], [1.046, 8.33, 8.265], [9.836, 8.295, 13.782], [8.911, 9.38, 23.166], [5.413, 0.315, 24.693], [5.498, 6.566, 20.592], [10.546, 1.927, 17.368], [1.909, 9.082, 20.913], [3.685, 7.701, 20.584], [3.897, 9.001, 19.076], [5.491, 9.129, 21.041], [10.541, 2.713, 20.608], [10.659, 5.248, 22.884], [1.907, 4.129, 23.17], [3.661, -0.008, 22.881], [3.66, 5.239, 22.875], [6.139, 8.366, 16.543], [10.661, -0.003, 22.873], [8.968, 3.112, 17.523], [1.907, 5.315, 18.874], [7.161, 6.715, 24.266], [1.909, 0.314, 24.694], [5.044, 0.548, 17.455], [5.22, 0.066, 19.371], [1.906, 2.756, 24.644], [10.687, 6.502, 18.706], [2.267, 8.905, 17.27], [5.406, 2.757, 24.648], [5.3, 5.093, 19.02], [3.659, 2.713, 22.688], [3.672, 6.448, 18.927], [7.111, 2.55, 20.558], [8.908, 5.568, 24.7], [10.567, 9.054, 18.935], [5.408, 1.476, 20.844], [0.552, 3.725, 18.856], [1.89, 3.57, 21.087], [10.66, 7.971, 22.687], [7.16, 7.969, 22.683], [7.161, 7.712, 20.618], [10.661, 6.718, 24.272], [5.41, 5.566, 24.689], [1.86, 6.498, 20.615], [10.661, 2.721, 22.686], [5.146, 5.26, 16.98], [3.661, 6.712, 24.263], [3.66, 7.965, 22.679], [10.662, 1.464, 24.268], [7.162, -0.004, 22.876], [7.161, 1.462, 24.271], [3.72, 2.693, 20.606], [8.906, 9.135, 21.035], [8.912, 0.314, 24.694], [1.91, 9.379, 23.165], [3.661, 1.462, 24.272], [10.619, 7.676, 20.489], [3.597, 3.918, 19.006], [8.91, 8.009, 24.64], [1.963, 10.087, 18.918], [5.41, 8.007, 24.637], [8.912, 2.756, 24.642], [5.41, 4.124, 23.169], [7.161, 5.244, 22.878], [8.911, 4.131, 23.172], [1.829, 0.905, 17.36], [5.385, 3.956, 21.006], [8.844, 6.642, 20.578], [1.912, 8.008, 24.638], [5.412, 9.378, 23.165], [3.276, 0.949, 19.735], [8.955, -0.009, 19.446], [1.912, 5.567, 24.695], [9.088, 0.471, 17.484], [7.155, 2.717, 22.691], [7.13, 1.03, 19.141], [7.151, 1.909, 16.903], [6.635, 8.8, 11.458], [6.787, 3.698, 18.856], [7.692, 8.71, 14.578], [8.882, 5.032, 18.669], [4.058, 8.842, 14.703], [0.266, 3.43, 13.648], [8.867, 1.445, 20.864], [8.918, 3.93, 20.857], [8.613, 8.094, 16.755], [7.028, 6.608, 18.466], [5.482, 4.712, 14.824], [0.347, 7.905, 16.716], [3.624, 6.307, 14.774], [10.845, 1.078, 19.419], [1.614, 5.123, 14.894], [7.319, 6.468, 14.456], [7.27, 9.018, 18.927], [4.023, 7.437, 16.877], [3.281, 0.256, 15.765]]}, "notes_on_the_results": {"known_limit": "Where our DFT code holds a lanthanide's 4f shell in the core, it uses pslibrary's PAW files with an added f projector. That projector was set by agreement with VASP, so a repeat in VASP isn't wholly independent. "}, "run_times": ["melt and quench of 2 cells with the learned potential PET-MAD, 64 runs (164 atoms): 2,916 to 4,838 s each on 4 vCPUs (AMD EPYC, Intel Xeon).", "r²SCAN relaxation in our DFT code, 128 runs (164 atoms): 154 to 1,115 s each on 16 vCPUs (AMD EPYC, Intel Xeon).", "HSE06 single point in our DFT code, 4 runs (164 atoms): 474 to 1,267 s each on 16 vCPUs (AMD EPYC, Intel Xeon)."]}